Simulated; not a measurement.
{"formula": "Ni2Cu3Zn3", "space_group": "P-62m", "property": "optical response and colour of a metal", "method": {"name": "r²SCAN", "program": "dft", "known_error": "In our tests on 21 metals, its reflectance near 633 nm missed the measured one by 4 percentage points in the median, but by 19 to 28 in copper, TiN and AuAl₂, and in an earlier test by 38 in VN."}, "notes": ["The spectrum is that of independent particles, without local fields or spin–orbit coupling. The free electrons' damping isn't calculated, but taken as 0.1 eV. The transitions between bands are smeared by 0.1 eV, and their lifetimes, which would smooth peaks and dips, are left out.", "A reflectance is a flat surface's at normal incidence, and the colour is that of its mirror reflection in daylight. They and ε are means over polarisations. The film is free-standing and has that mean ε, and the sunlight is AM1.5G. The sphere is far smaller than the wavelength, and a value for a range is a mean over photon energy. The dip is the lowest clear local minimum from 390 to 750 nm, and its place is only rough.", "r²SCAN puts the filled d bands of Cu too high, so any transitions from them begin too low, in a true metal by some tenths of an eV.", "The lowest plasmon is taken as the first energy at which ε₁ rises through zero with an ε₂ under 2, or under 5 if that zero is sharp. The strongest peak of energy loss can lie far higher. Over 8 eV ε₁ often grazes zero, so the plasmon can be many eV wide, and another zero could have counted. Its energy hasn't been tested against measurement."], "caution": "The crystal's structure or ground state is in some doubt; see the notes after the results.", "structure": {"cell": {"a": 6.568, "c": 2.597}, "sites": [["Ni", "2c", "1/3", "2/3", 0], ["Cu", "3f", 0.2337, 0, 0], ["Zn", "3g", 0.6107, 0, 0.5]], "relaxed_in": "r²SCAN", "starting_structure": "a calculated one from the Alexandria database"}, "values": {"unscreened_plasma_energy_of_free_electrons_eV": 6.1, "least_unscreened_plasma_energy_over_polarisations_eV": 6.0, "polarisation_of_plasmon_and_onset": "none, as they are those of the mean ε", "lowest_plasmon_eV": 12.02, "interband_onset_eV": null, "reflectance_percent": {"450 nm": 59, "550 nm": 53, "633 nm": 56, "650 nm": 60}, "permittivity_at_633_nm": {"ε1": -5.1, "ε2": 13}, "dip_in_reflectance": {"wavelength_nm": 580, "reflectance_percent": 51}, "interband_ε2": {"0.5 eV": 78, "0.75 eV": 38, "1 eV": 26, "1.25 eV": 23, "1.5 eV": 16, "2 eV": 13, "3 eV": 11, "5 eV": 6.6}, "plasmonic_quality_−ε1/ε2_at_633_nm": 0.38, "colour_CIELAB": {"L*": 78, "a*": 1, "b*": -5, "C*": 5}, "sunlight_absorbed_by_an_opaque_piece_percent": 33, "daylight_through_a_10_nm_film_percent": 27, "width_of_hyperbolic_range_eV": 0.0, "absorption_of_a_small_sphere_in_water_um2_per_um3": {"400 to 700 nm": 19, "700 to 1350 nm": 4.8}, "mean_interband_ε2_from_800_to_2500_nm": 32}, "ground_state": {"method": "r²SCAN", "program": "dft", "energy_above_hull_meV_per_atom": 100, "magnetic_order": "none"}, "notes_on_the_results": {"notes": ["The free electrons' plasma energy is 6.10 eV (6.2 across c and 6.0 along c). With the transitions between bands, the lowest plasmon lies at 12.02 eV, where the mean ε₁ rises through zero and ε₂, with the free electrons' part, is 1.4.", "Up to 8 eV, the mean ε₂ of the transitions between bands has a local peak of 18 at 2.4 eV. It is already over 1 at 0.3 eV, the lowest energy that is looked at, so no onset is given. A clear window, in which it stays under 1 just above the plasmon, is looked for only where the plasmon lies under 5 eV.", "At 633 nm, depending on the polarisation, it reflects 55% across c and 60% along c, a contrast of 5 points.", "Between 0.5 and 5 eV, a small sphere of it in water absorbs with its most prominent peak at 2.00 eV, where its cross-section for each volume is 17 μm² per μm³ and ε is −3.5 + 10i for the polarisation that absorbs most. By 5 eV that cross-section has risen further, to 80. The sphere's plasmon needs ε₁ near −3.5 and a small ε₂.", "From 3.57 eV to 3.92 eV, ε₁ is negative for one polarisation and positive for another, and that is the widest of several such stretches. But to count as hyperbolic it has to be larger in size than ε₂ in both, and no such range is 0.05 eV wide. Within that stretch it comes nearest at 3.80 eV, where ε is −2.0 + 7.7i across c and 1.7 + 10i along c.", "The remaining notes are on the crystal's structure and ground state.", "Another structure of this formula, one from Alexandria in space group Pmmm, lies 76 meV per atom below the crystal."]}, "run_times": {"this_property": ["r²SCAN single point with independent-particle optics (8 atoms, 833 k-points, 109 bands, k·p interpolation between the k-points): 97 s on 4 vCPUs (Intel Xeon)."]}}